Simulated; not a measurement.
{"film": "amorphous Sc₂O₃", "guest": "Mn", "method": "Plane-wave PAW DFT in our DFT code, at Γ, in fixed periodic cells with one added atom of the guest. Many starts were proposed by a learned potential, and r²SCAN found every structure here, with a cutoff of 330 eV, coarse grids and a held total spin. Energies are single points at those structures, with a free spin and the program's search for lower electronic states, in r²SCAN, r²SCAN+rVV10 and PBEsol at 570 eV, and in HSE06 and DD-PBE0 at 510 eV. (The cutoffs are smooth, and the program's warnings quote their upper ends, 10% higher.) Another method may prefer another site, spin or path than r²SCAN's. DD-PBE0 is PBE0 with 1/ε∞ of exact exchange, here 0.23. A full shell with a wide gap was tested for a magnetic state only in r²SCAN. There is no spin–orbit coupling, and no thermal or zero-point term. A cell's highest filled and lowest empty Kohn–Sham levels are given where they lie at the guest, shifted for its images, which can put them outside the gap.", "cells": "The film is modelled by 6 periodic cells, with no surface, which were chosen from 11 for a low energy and a wide gap. First the learned potential PET-MAD-S 1.6 quenched them from the melt at a median rate of about 300 K/ps, with springs to keep hot anions from pairing. r²SCAN, in an earlier build of our DFT code, then aged each by keeping whichever of over 100 local disturbances lowered it, and r²SCAN+rVV10 relaxed it to zero stress. This record uses 2 of them.", "check_against_measurements": "We found no measured energy of solution or charge level to check these against. Ten ions' bonds in silica, two silicate glasses and As₂Se₃ were a mean of 3.7% from those in X-ray absorption, and mostly too long, which missed our mark of 3%. The measured ions have compensating charges nearby, which these lack, and six are in a glass of another composition.", "known_errors": "Cells scatter by a median 0.14 eV, and in 10 trials another seed's first search moved the stablest energy by a mean of 0.15 eV (each about 6% of a typical one), and at worst by 0.65 eV. In cells four times as large, 9 energies at charge +1 moved by a mean of 0.02 eV (about 1%), 16 at +2 by 0.10 eV (2%), and 10 at higher charges by 0.25 eV (5%), and at worst by 0.53 eV. About a tenth of charged sites have a potential that is centred away from the guest, and can be further off. VASP's r²SCAN, at the same structures, differed from 21 energies of solution by a mean of 0.04 eV (1.5%). A search twice as hard found a site over 0.1 eV lower for 16 of 81 charges, and ended that much higher for 3. Real films have rarer and deeper sites, and other defects, than a few small cells do, and their density may differ.", "film_alone": {"atoms_in_a_cell": {"O": 63, "Sc": 42}, "density_g_per_cm3": 3.88, "r²SCAN_permittivity_at_Γ_as_a_median_of_three_cells": {"static": 20.17, "optical": 4.29}, "gap_at_Γ_eV": {"r²SCAN": 4.35, "r²SCAN+rVV10": 4.34, "PBEsol": 3.83, "HSE06": 5.58, "DD-PBE0": 6.14}}, "definitions": "An energy of solution is that of moving one atom from its own crystal (Mn started in its antiferromagnetic tetragonal (γ) form, which in r²SCAN and r²SCAN+rVV10 slides to bcc, relaxed in each semilocal method on a dense mesh), or from the vacuum, to the lowest site found in a cell. Any electrons go to or from the middle of that method's gap. A real contact sets another Fermi level, and each eV higher adds the charge × 1 eV, so a negative energy needn't mean that the metal dissolves. A charge is the whole cell's, and needn't be the guest's oxidation state. Its images are corrected by Kumagai and Oba's scheme. Charges from 0 to +4 were tried. A learned potential relaxed over 100 starts in a cell, in its voids and its bonds, and at each charge r²SCAN relaxed the lowest few and some others. In cell 2 r²SCAN also started from low sites found there for Ir and Au. The guest replaces no atom, so a slow reaction with the film could end lower. A charge has values only if r²SCAN leaves no loose electron, hole or spin in the film in at least half of the cells, though the film's own bonds may take up or give a pair of electrons. A level under 0 or over the gap lies in a band. Two of the film's atoms count as bonded up to 0.33 Å over their covalent radii's sum, unless both are Si, Ge, B or P and they share two or more N, O or C neighbours. A bond is listed as broken or made only if their distance also changes by over 0.5 Å, and a metal's contacts with metals, Si or Ge aren't listed.", "stablest_charge_at_mid-gap": {"r²SCAN": "+2", "r²SCAN+rVV10": "+2", "PBEsol": "+3", "HSE06": "+2", "DD-PBE0": "+2"}, "its_mean_energy_of_solution_eV": {"from_its_crystal": {"PBEsol": -0.01}, "from_the_free_atom": {"r²SCAN": -3.84, "r²SCAN+rVV10": -4.21, "PBEsol": -4.57, "HSE06": -3.43, "DD-PBE0": -3.45}}, "references'_moments_μB": {"the_free_atom": 5.0, "an_atom_of_its_crystal": {"r²SCAN": 3.7, "r²SCAN+rVV10": 3.7, "PBEsol": 0.9}}, "mean_charge_levels_over_the_valence_edge_eV": {"r²SCAN": {"+4/+3": 0.91, "+3/+2": 2.09, "+2/+1": 3.07, "+1/0": 3.74}, "r²SCAN+rVV10": {"+4/+3": 0.91, "+3/+2": 2.07, "+2/+1": 3.06, "+1/0": 3.73}, "PBEsol": {"+4/+3": 0.92, "+3/+2": 2.24, "+2/+1": 2.54, "+1/0": 3.19}, "HSE06": {"+4/+3": 1.07, "+3/+2": 2.62, "+2/+1": 3.89, "+1/0": 4.69}, "DD-PBE0": {"+4/+3": 1.4, "+3/+2": 2.91, "+2/+1": 4.16, "+1/0": 4.94}}, "methods_agree_on": {"the_stablest_charge": false, "the_sign_from_its_crystal": true, "the_sign_from_the_free_atom": true}, "by_charge": {"0": {"mean_from_its_crystal_eV": {"r²SCAN": 1.84, "r²SCAN+rVV10": 1.7, "PBEsol": 2.21}, "mean_from_the_free_atom_eV": {"r²SCAN": -1.38, "r²SCAN+rVV10": -1.76, "PBEsol": -2.34, "HSE06": -0.43, "DD-PBE0": -0.49}, "r²SCAN_lowest_sites": {"cell 1": {"from_its_crystal_eV": 1.64, "film's_bonds_changed": {"broken": {"Sc–O": 12}, "made": {"Sc–O": 11}}, "neighbours_Å": "O 2.02, O 2.08, O 2.09, O 2.24, O 2.64, Sc 2.89", "guest's_Bader_charge_e": 0.95, "cell's_moment_μB": 3.0, "guest's_Hirshfeld_moment_μB": 3.95, "atoms_within_3.6_Å_of_the_guest_xyz": "O 1.55 1.16 -0.54; O -1.39 -0.28 1.52; O 0.78 -1.17 -1.55; O 1.05 -1.47 1.33; O -1.12 2.39 0.16; Sc -1.99 1.36 -1.59; Sc 1.39 -2.66 -0.28; Sc -0.75 -2.39 1.80; O 1.14 1.55 2.43; Sc 0.58 2.93 -0.99; Sc -2.92 -1.17 0.24; Sc 2.63 -0.18 -1.79; Sc -0.84 -1.33 -2.84; Sc -0.43 0.51 3.22; Sc 2.81 1.66 1.01; O -0.44 -3.39 0.16; O -2.27 -2.06 -1.56; O -0.31 2.17 -2.69"}, "cell 2": {"from_its_crystal_eV": 2.04, "film's_bonds_changed": {"broken": {"Sc–O": 12}, "made": {"Sc–O": 9}}, "neighbours_Å": "O 1.88, O 1.89, O 2.46, Sc 2.84, Sc 3.04", "guest's_Bader_charge_e": 0.47, "cell's_moment_μB": 3.0, "guest's_Hirshfeld_moment_μB": 3.17, "highest_filled_level": {"over_the_film's_valence_edge_eV": 3.35, "share_on_the_guest": 0.64}, "atoms_within_3.6_Å_of_the_guest_xyz": "O 0.11 0.17 -1.86; O -0.11 0.09 1.88; O 2.35 0.20 0.70; Sc 1.39 1.58 1.84; Sc 2.24 -1.72 0.25; O 0.19 2.77 0.73; Sc -0.80 -1.90 -2.12; Sc -1.67 1.19 -2.15; Sc -2.48 -1.65 0.58; O 0.90 -2.66 -1.17; O -3.04 -0.22 -0.85; Sc 0.08 -1.63 2.92; O -2.41 2.40 -0.75; O 1.16 -2.81 1.71; Sc 1.46 1.71 -2.74; O -1.67 -3.13 -0.60"}}}, "+1": {"mean_from_its_crystal_eV": {"r²SCAN": 0.28, "r²SCAN+rVV10": 0.14, "PBEsol": 0.94}, "mean_from_the_free_atom_eV": {"r²SCAN": -2.95, "r²SCAN+rVV10": -3.32, "PBEsol": -3.61, "HSE06": -2.33, "DD-PBE0": -2.36}, "r²SCAN_lowest_sites": {"cell 1": {"from_its_crystal_eV": -0.04, "charge_correction_in_that_eV": 0.04, "film's_bonds_changed": {"broken": {"Sc–O": 12}, "made": {"Sc–O": 11}}, "neighbours_Å": "O 2.00, O 2.07, O 2.10, O 2.20, Sc 2.96", "guest's_Bader_charge_e": 1.03, "cell's_moment_μB": 4.0, "guest's_Hirshfeld_moment_μB": 4.03, "highest_filled_level": {"over_the_film's_valence_edge_eV": 2.47, "share_on_the_guest": 0.33}, "atoms_within_3.6_Å_of_the_guest_xyz": "O 1.51 1.17 -0.60; O -1.45 -0.28 1.45; O 0.72 -1.15 -1.60; O 1.01 -1.48 1.27; O -1.17 2.39 0.10; Sc -2.03 1.36 -1.67; Sc 1.33 -2.67 -0.34; O 1.08 1.54 2.37; Sc -0.79 -2.40 1.75; Sc 0.53 2.95 -1.03; Sc 2.58 -0.19 -1.85; Sc -2.98 -1.21 0.21; Sc -0.49 0.51 3.18; Sc -0.88 -1.38 -2.91; Sc 2.76 1.66 0.97; O -0.49 -3.40 0.12; O -2.31 -2.07 -1.60; O -0.40 2.16 -2.73"}, "cell 2": {"from_its_crystal_eV": 0.59, "charge_correction_in_that_eV": 0.13, "film's_bonds_changed": "none", "neighbours_Å": "O 1.85, O 1.93, O 2.10, O 2.38, Sc 2.61", "guest's_Bader_charge_e": 0.94, "cell's_moment_μB": 4.0, "guest's_Hirshfeld_moment_μB": 3.8, "lowest_empty_level": {"over_the_film's_valence_edge_eV": 3.87, "share_on_the_guest": 0.38}, "atoms_within_3.6_Å_of_the_guest_xyz": "O -0.15 -0.13 -1.84; O -0.72 -0.19 1.78; O 1.89 -0.28 0.86; O -0.11 2.25 0.76; Sc 0.95 1.15 2.14; Sc -2.06 -1.57 0.99; Sc -0.83 -2.15 -1.83; Sc -2.03 0.82 -2.01; Sc 2.15 -2.22 0.52; Sc 1.13 1.36 -2.64; O 0.79 -2.96 -0.86; O -3.13 -0.62 -0.55; O 2.79 0.44 -1.77; O -2.76 2.07 -0.59; O -0.66 2.35 -2.64"}}}, "+2": {"mean_from_its_crystal_eV": {"PBEsol": 0.31}, "mean_from_the_free_atom_eV": {"r²SCAN": -3.84, "r²SCAN+rVV10": -4.21, "PBEsol": -4.24, "HSE06": -3.43, "DD-PBE0": -3.45}, "r²SCAN_lowest_sites": {"cell 1": {"charge_correction_in_that_eV": 0.34, "film's_bonds_changed": {"broken": {"Sc–O": 2}, "made": {"Sc–O": 3}}, "neighbours_Å": "O 2.00, O 2.00, O 2.04, O 2.11, Sc 2.79", "guest's_Bader_charge_e": 1.43, "cell's_moment_μB": 5.0, "guest's_Hirshfeld_moment_μB": 4.36, "highest_filled_level": {"over_the_film's_valence_edge_eV": 1.03, "share_on_the_guest": 0.57}, "atoms_within_3.6_Å_of_the_guest_xyz": "O -0.74 1.39 1.24; O -0.21 0.43 -1.95; O -0.45 -1.94 -0.42; O 2.09 -0.21 0.13; Sc 1.27 -1.39 -2.06; Sc 2.08 0.47 2.10; O 0.54 -0.58 2.91; Sc -1.52 0.26 2.74; O -3.02 -0.24 0.94; Sc -1.32 2.29 -1.93; Sc -2.25 -2.28 1.09; O 2.10 2.39 1.18; O 2.20 -2.66 -0.84; Sc -2.92 1.95 0.65; O -3.09 1.29 -1.31; O 0.66 3.00 -1.87"}, "cell 2": {"charge_correction_in_that_eV": 0.43, "film's_bonds_changed": {"broken": {"Sc–O": 3}, "made": {"Sc–O": 3}}, "neighbours_Å": "O 1.93, O 1.97, O 2.02, O 2.10", "guest's_Bader_charge_e": 1.41, "cell's_moment_μB": 5.0, "guest's_Hirshfeld_moment_μB": 4.32, "highest_filled_level": {"over_the_film's_valence_edge_eV": 0.91, "share_on_the_guest": 0.59}, "atoms_within_3.6_Å_of_the_guest_xyz": "O -0.42 1.79 0.59; O -0.44 -0.67 -1.80; O -0.94 -1.06 1.45; O 1.78 -0.85 0.72; Sc 0.88 -0.72 2.63; Sc 0.91 0.76 -2.86; Sc -2.25 0.30 -2.26; Sc 1.02 3.11 0.19; O 2.59 -0.15 -2.01; Sc -2.41 -2.21 0.71; Sc 1.94 -2.75 0.09; Sc 3.37 0.27 -0.23; O 2.69 1.99 0.59; O -2.99 1.56 -0.89; O 1.35 2.65 -1.86; O -0.88 1.78 -2.95; O -3.27 -1.14 -0.84; Sc -2.12 2.88 0.43"}}}, "+3": {"mean_from_its_crystal_eV": {"r²SCAN": -0.54, "r²SCAN+rVV10": -0.66, "PBEsol": -0.01}, "mean_from_the_free_atom_eV": {"r²SCAN": -3.76, "r²SCAN+rVV10": -4.11, "PBEsol": -4.57, "HSE06": -3.26, "DD-PBE0": -3.28}, "r²SCAN_lowest_sites": {"cell 1": {"from_its_crystal_eV": -0.58, "charge_correction_in_that_eV": 0.77, "film's_bonds_changed": {"broken": {"Sc–O": 3}, "made": {"Sc–O": 1}}, "neighbours_Å": "O 1.86, O 1.90, O 1.91, O 1.92, O 2.11", "guest's_Bader_charge_e": 1.68, "cell's_moment_μB": 4.0, "guest's_Hirshfeld_moment_μB": 3.46, "highest_filled_level": {"over_the_film's_valence_edge_eV": 0.35, "share_on_the_guest": 0.5}, "lowest_empty_level": {"over_the_film's_valence_edge_eV": 2.82, "share_on_the_guest": 0.53}, "atoms_within_3.6_Å_of_the_guest_xyz": "O 1.41 0.66 -1.01; O 1.05 -1.52 0.46; O -1.03 1.54 -0.44; O -1.20 -0.20 1.49; O -0.99 -0.91 -1.63; Sc 0.66 2.70 -0.83; Sc -1.32 2.11 1.51; Sc -0.39 -2.19 1.87; Sc 0.75 -0.10 -2.83; Sc -2.76 -1.13 -0.10; Sc 0.25 -2.83 -1.06; O -1.37 -2.72 0.21; Sc 2.90 -0.95 -0.60; O 1.67 1.51 2.36; O 1.60 -1.87 -2.23; Sc -2.23 1.35 -2.28; O -0.43 1.45 -3.23"}, "cell 2": {"from_its_crystal_eV": -0.49, "charge_correction_in_that_eV": 0.71, "film's_bonds_changed": {"broken": {"Sc–O": 5}, "made": {"Sc–O": 7}}, "neighbours_Å": "O 1.80, O 1.91, O 1.92, O 2.04, O 2.17", "guest's_Bader_charge_e": 1.69, "cell's_moment_μB": 4.0, "guest's_Hirshfeld_moment_μB": 3.51, "highest_filled_level": {"over_the_film's_valence_edge_eV": 0.02, "share_on_the_guest": 0.48}, "lowest_empty_level": {"over_the_film's_valence_edge_eV": 2.93, "share_on_the_guest": 0.53}, "atoms_within_3.6_Å_of_the_guest_xyz": "O -0.97 1.19 -0.94; O 1.46 1.23 0.03; O 1.23 -1.16 0.91; O -1.14 -1.49 -0.80; O -1.54 -0.07 1.53; Sc 2.64 -0.36 -0.71; Sc -2.46 1.58 0.50; Sc -1.95 -0.03 -2.26; Sc 0.11 -1.19 2.75; O 1.54 -2.09 -1.58; Sc 0.25 -3.17 -0.13; Sc -2.49 -1.84 0.82; O -0.87 -2.72 1.74"}}}, "+4": {"mean_from_its_crystal_eV": {"r²SCAN": 0.73, "r²SCAN+rVV10": 0.6, "PBEsol": 0.98}, "mean_from_the_free_atom_eV": {"r²SCAN": -2.49, "r²SCAN+rVV10": -2.85, "PBEsol": -3.58, "HSE06": -1.54, "DD-PBE0": -1.61}, "r²SCAN_lowest_sites": {"cell 1": {"from_its_crystal_eV": 0.4, "charge_correction_in_that_eV": 1.26, "film's_bonds_changed": {"broken": {"Sc–O": 7}, "made": {"Sc–O": 4}}, "neighbours_Å": "O 1.86, O 1.90, O 1.90, O 1.91, O 1.91, O 2.13", "guest's_Bader_charge_e": 1.95, "cell's_moment_μB": 3.0, "guest's_Hirshfeld_moment_μB": 2.7, "lowest_empty_level": {"over_the_film's_valence_edge_eV": 1.89, "share_on_the_guest": 0.54}, "atoms_within_3.6_Å_of_the_guest_xyz": "O 1.38 0.53 -1.13; O -0.85 -0.87 -1.46; O -1.31 -0.51 1.28; O -1.07 1.50 -0.49; O 1.04 -1.58 0.33; O 0.73 1.23 1.57; Sc 0.59 2.50 -1.28; Sc -0.42 -2.35 1.71; Sc -1.12 2.38 1.44; Sc -2.70 -1.32 -0.25; Sc 0.75 -0.27 -2.97; Sc 2.90 -1.01 -0.76; Sc 0.25 -2.92 -1.24; O -1.31 -3.02 0.04; Sc 0.35 0.24 3.35; Sc -2.24 1.25 -2.41; O 1.61 -2.01 -2.41; O -0.41 1.36 -3.28; O 0.40 3.54 0.39"}, "cell 2": {"from_its_crystal_eV": 1.05, "charge_correction_in_that_eV": 1.2, "film's_bonds_changed": {"broken": {"Sc–O": 6}, "made": {"Sc–O": 7}}, "neighbours_Å": "O 1.77, O 1.81, O 1.87, O 1.92, O 1.93", "guest's_Bader_charge_e": 1.88, "cell's_moment_μB": 3.0, "guest's_Hirshfeld_moment_μB": 2.65, "lowest_empty_level": {"over_the_film's_valence_edge_eV": 1.13, "share_on_the_guest": 0.53}, "atoms_within_3.6_Å_of_the_guest_xyz": "O -0.90 1.19 -0.96; O -1.20 -0.02 1.36; O 1.45 1.18 0.01; O -1.02 -1.41 -0.81; O 1.29 -1.17 0.84; Sc 2.71 -0.36 -0.75; Sc -2.41 1.63 0.51; Sc 0.21 -1.18 2.73; Sc -1.89 0.02 -2.32; O 1.61 -2.06 -1.63; Sc -2.43 -1.85 0.79; Sc 0.36 -3.15 -0.16; O -0.80 -2.70 1.71"}}}}, "run_times": ["the guest's starting places, by geometry alone, 2 runs: 6 to 12 s each on 4 vCPUs (AMD EPYC 9755).", "relaxations with a learned potential, and not DFT, 20 runs (106 atoms): 3 to 19 s each on one shared H100.", "relaxations at each charge, in r²SCAN at the searches' cutoff, in our DFT code, 2 runs (106 atoms): 254 to 262 s each on one H100.", "relaxations at each charge, in r²SCAN at the searches' cutoff, in our DFT code, 6 runs (106 atoms): 1,032 to 1,937 s each on 4 vCPUs (AMD EPYC 9755).", "single points in r²SCAN, then r²SCAN+rVV10, then PBEsol, with the search for lower states, in our DFT code, 12 runs (105 to 106 atoms): 90 to 608 s each on 8 vCPUs (AMD EPYC, AMD EPYC 9755).", "single points in HSE06, then DD-PBE0, with the search for lower states, in our DFT code, 2 runs (105 atoms): 17 to 23 s each on one H200.", "relaxations of the film with the guest taken out, in r²SCAN at the searches' cutoff, in our DFT code, 3 runs (105 atoms): 123 to 649 s each on 4 vCPUs (AMD EPYC 9755).", "single points in r²SCAN, with the search for lower states, in our DFT code, 3 runs (105 atoms): 86 to 333 s each on 8 vCPUs (AMD EPYC 9755).", "single points in HSE06, then DD-PBE0, with the search for lower states, in our DFT code, 10 runs (106 atoms): 25 to 43 s each on one H100.", "the free atom in r²SCAN, in our DFT code (1 atoms): 28 s on 8 vCPUs (AMD EPYC).", "the free atom in r²SCAN+rVV10, in our DFT code (1 atoms): 37 s on 8 vCPUs (AMD EPYC).", "the free atom in PBEsol, in our DFT code (1 atoms): 21 s on 8 vCPUs (AMD EPYC).", "the free atom in HSE06, in our DFT code (1 atoms): 31 s on 8 vCPUs (AMD EPYC).", "the free atom in DD-PBE0, in our DFT code (1 atoms): 36 s on 8 vCPUs (AMD EPYC).", "the guest's own crystal, relaxed in r²SCAN, in our DFT code (2 atoms): 22 s on 8 vCPUs (AMD EPYC).", "the guest's own crystal, relaxed in r²SCAN+rVV10, in our DFT code (2 atoms): 30 s on 8 vCPUs (AMD EPYC).", "the guest's own crystal, relaxed in PBEsol, in our DFT code (2 atoms): 14 s on 8 vCPUs (AMD EPYC)."]}